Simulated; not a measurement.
{"formula": "LaLuO2", "space_group": "R-3m", "property": "orbital make-up of the electronic states", "method": {"name": "r²SCAN, with Löwdin's projections of the states", "program": "our DFT code", "known_error": "In our tests on 61 crystals, our DFT code and VASP agreed within 0.05 eV on a centre and 1 point on a share nine times in ten, but another choice of orbitals often changes a share by 10 to 60% of itself, and typically moves a centre by 0.1 eV, or by 0.3 for an early metal's d and 0.7 for a metal's p."}, "notes": ["Our DFT code projects the states on free atoms' orbitals, made orthogonal by Löwdin's method, and our own script averages over energy, so counts and shares are approximate.", "A shell's centre is the mean energy of the middle 80% of its filled states, over all its element's atoms, and its marks are the means around their 10% and 90% points. Its count includes its share of the bonds, so a formally empty shell has one too.", "What a shell has below the lowest energy that is counted, as in the 2s bands of N, O and F, is left out, so its count can be short.", "Energies are from the Fermi level, and states are counted down to −12 eV. A shell may have gaps between its marks, so its centre is a mean and needn't be a level. Weight in a distant band can pull a mark far out, and the centre too.", "Densities of states are of both spins, and are converged to about 5%, except beside narrow peaks and in dips. Those at the Fermi level are averaged over about 0.1 eV, so beside a steep edge they take in its tail.", "The rest of the states lies in shells that aren't named, such as most elements' outer s, or in no orbital, as between the atoms. Most metals' empty p shells aren't projected on, so their neighbours' counts and shares take in part of that weight.", "The d shells of La and Lu are wide enough to take in part of the neighbours' states, so their weight in the filled states and at the Fermi level can be too high.", "The f shell of La is empty in the free atom, so its count is mixed in from other states, and its weight in the filled states and at the Fermi level depends much on the projection.", "r²SCAN puts Lu's filled 4f levels too high, so their centre is too shallow.", "These states are calculated without spin–orbit coupling, which would split Lu 4f."], "values": {"filled_shells": {"La 5d": {"electrons_per_atom": 2.0, "centre_eV": -2.35, "lower_mark_eV": -6.9, "upper_mark_eV": -0.4}, "La 4f": {"electrons_per_atom": 0.2, "centre_eV": -2.43, "lower_mark_eV": -6.7, "upper_mark_eV": -0.3}, "Lu 5d": {"electrons_per_atom": 1.3, "centre_eV": -6.1, "lower_mark_eV": -7.6, "upper_mark_eV": -1.3}, "Lu 4f": {"electrons_per_atom": 14.0, "centre_eV": -5.79, "lower_mark_eV": -6.4, "upper_mark_eV": -5.2}, "O 2p": {"electrons_per_atom": 4.8, "centre_eV": -6.32, "lower_mark_eV": -7.4, "upper_mark_eV": -5.0}}, "states_at_the_fermi_level_per_eV_per_atom": 0.16, "mean_states_per_eV_per_atom_in_ranges_from_the_fermi_level": {"−1.5 to 0 eV": 0.26, "−0.3 to 0 eV": 0.14, "0 to 0.3 eV": 0.23, "0 to 1.5 eV": 0.4}, "shares_at_the_fermi_level_percent": {"La 5d": 58, "La 4f": 17, "Lu 5d": 13, "O 2p": 5, "the rest": 7}, "states_at_the_fermi_level_per_eV_per_atom_of_its_element": {"La 5d": 0.38, "La 4f": 0.11, "Lu 5d": 0.084, "Lu 4f": 0.001, "O 2p": 0.015}}, "structure": {"cell": {"a": 3.396, "c": 18.075}, "sites": [["La", "3a", 0, 0, 0], ["Lu", "3b", 0, 0, 0.5], ["O", "6c", 0, 0, 0.229]], "relaxed_in": "r²SCAN", "starting_structure": "a calculated one from the Alexandria database"}, "ground_state": {"method": "r²SCAN", "program": "our DFT code", "energy_above_hull_meV_per_atom": 65, "magnetic_order": "none"}, "notes_on_the_results": {"notes": ["Within 1.5 eV of the Fermi level the density of states, per eV and atom and averaged over about 0.1 eV, is highest (0.72) at the upper end of that range. Within 1.5 eV of the Fermi level it is lowest (0.13) at −0.10 eV."]}, "run_times": {"this_property": ["Our DFT code, r²SCAN single point with density of states (4 atoms, 12×12×12 k-mesh, 23×23×23 k-mesh for the density of states): 16 s on 16 vCPUs (AMD EPYC)."]}}